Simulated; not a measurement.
{"series": "Added Cl atoms in amorphous In–Ga–Zn oxides in which Zn is 1/3 of the cations", "what_changes": "how much of the rest is Ga, in place of In, and the rate of cooling where the members' names differ in it", "about": "These values are gathered from the members' own records, and the series may have further members that aren't given here. A pair of members is compared in the methods that have both. The methods disagree on it if two put it in opposite orders, each by more than any stated margin, and it's otherwise too close to tell if one is within that margin. Signs are counted likewise. A percentage is null where the mean size is within the margin. Agreement between methods doesn't show that they're right.", "quantities": [{"quantity": "the mean over sites of the barrier of the lowest hop found at charge −1 (Cl moves to another place), in eV", "methods_and_checks": ["Plane-wave PAW DFT in our DFT code, in periodic amorphous cells of about 72 metal atoms that a learned potential quenched and r²SCAN relaxed. r²SCAN found the structures, and the hybrids are single points there. DD-PBE0 has 1/ε∞ of exact exchange, and HISS is a double range-separated hybrid. Each site is an O that was chosen at random, apart from its cell's others. \"HSE06, relaxed\" is no single point, but has each structure converged again in HSE06. At each charge DFT relaxed starting structures about the site. Where a first round of those gave a form of the wanted sort, with an even number of electrons, a learned potential proposed more. The lowest form of that sort was taken, which needn't be the lowest in the cell. Where hops were searched, it then settled, step by step, into any lower minimum that it reaches with its charge kept, either over less than 0.2 eV or, if that minimum is no hop away, by a way no higher than its lowest hop. The film wasn't annealed about it. Only the ion Cl⁻ was searched, between the film's atoms or in the place of an O that it pushes out. The first starts lay within about 3.5 Å of the chosen O, and were followed wherever they relaxed to. A hop moves the defect by over 1.5 Å, or changes which anions are bonded to each other. It keeps its charge all the way, and in r²SCAN has a barrier back of at least 0.15 eV. Ways on which the charge leaves for a band weren't aimed at, and don't count. A move of under 2.5 Å counts only if the ion both loses a metal and gains one. Changing places with an O was hardly searched. A hop may only cross the void that it's in, and leaving that can take several times as much, so the lowest doesn't show how mobile it is. A hop's barrier is r²SCAN's highest saddle over the start, with no zero-point energy or correction for images. Where it has several, those within 0.1 eV of that one were tested too, and some lower ones, as where its prefactor is large. Its rate adds the waiting time over any of them that lengthens the wait by a quarter or more in some method. An untested one may still be the slowest. A rate is along that one way, and counts no time in any minimum but the start. A hop's end may fall further. A single hop may be undone, so these aren't the activation energies of diffusion. A hop is a site's lowest of its sort in r²SCAN, even where the defect would sooner ionise. A site has no value where none of that sort was converged, and may have none where its search suggests a lower one, so those that have one needn't be typical. Nor has it one in a method in which the hop is shallow, with a filled level at its start or a counted saddle over the conduction edge or within 0.3 eV of it. Of a site's hops that end with the same sort of bonds among anions, only the lowest counts, and none does where a lower way was left unjoined. Two sites that lead to one form and hop count once. The methods share their sites, so they can agree on a difference that is only the sites' scatter. At 14 sites of seven such defects in two compositions, r²SCAN's search was repeated with about twice the starts and paths. Two, of F and Cl in an O's place, found lower starts and hadn't ended. Of the others' 14 lowest barriers, eight stayed within 0.05 eV, and six fell, by 3 to 23%, so a lower hop is often missed. Converged again in cells four times as large, in r²SCAN at the lower cutoff, 13 barriers moved by 0.06 eV (root mean square; 4% of their mean), and one of them by about 20%. Another, which moves 26 atoms, didn't converge there. At the same structures, 94 r²SCAN barriers, none of them O₂'s, differed in VASP by 0.05 eV (root mean square; 4% of their mean), and the oxide ion's by 9%. Against the RPA at the same structures, 131 barriers of F, Cl, N₂ and the oxide ion differed by 8% in r²SCAN, 4% in HSE06, 5% in DD-PBE0 and 14% in HISS (root mean squares, over their mean of 1.3 eV). These defects' prefactors weren't tested, and nor was the harmonic approximation. We know of no measured barrier or rate that is surely this defect's, so these values are unchecked."], "members": [{"member": "In:Ga:Zn = 2:0:1, cooled at 30 K/ps", "note": "Over 7 of 8 sites, with a standard error of about 0.32.", "r²SCAN": 1.45, "HSE06": 1.38, "DD-PBE0": 1.38, "HISS": 1.32, "HSE06, relaxed": 1.38}, {"member": "In:Ga:Zn = 5:1:3, cooled at 10 K/ps", "note": "Over 5 of 6 sites, with a standard error of about 0.37.", "r²SCAN": 1.5, "HSE06": 1.62, "DD-PBE0": 1.63, "HISS": 1.77, "HSE06, relaxed": 1.63}, {"member": "In:Ga:Zn = 4:2:3, cooled at 10 K/ps", "note": "Over 5 of 6 sites, with a standard error of about 0.14.", "r²SCAN": 1.12, "HSE06": 1.16, "DD-PBE0": 1.17, "HISS": 1.23, "HSE06, relaxed": 1.17}, {"member": "In:Ga:Zn = 1:1:1, cooled at 10 K/ps", "note": "Over 14 of 16 sites, with a standard error of about 0.18.", "r²SCAN": 1.2, "HSE06": 1.21, "DD-PBE0": 1.22, "HISS": 1.27, "HSE06, relaxed": 1.21}, {"member": "In:Ga:Zn = 1:3:2, cooled at 10 K/ps", "note": "Over 8 of 8 sites, with a standard error of about 0.25.", "r²SCAN": 1.33, "HSE06": 1.34, "DD-PBE0": 1.35, "HISS": 1.38, "HSE06, relaxed": 1.34}, {"member": "In:Ga:Zn = 0:2:1, cooled at 10 K/ps", "note": "Over 8 of 8 sites, with a standard error of about 0.11.", "r²SCAN": 1.24, "HSE06": 1.25, "DD-PBE0": 1.26, "HISS": 1.3, "HSE06, relaxed": 1.26}], "agreement": {"margin": 0.52, "all methods": {"on_each_member's_sign": {"agree": 6, "disagree": 0}, "on_each_pair's_order": {"agree": 0, "disagree": 0, "too_close_to_tell": 15}}, "HSE06 against r²SCAN": {"on_each_member's_sign": {"agree": 6, "disagree": 0}, "on_each_pair's_order": {"agree": 0, "disagree": 0, "too_close_to_tell": 15}, "mean_difference": 0.02, "mean_absolute_difference_as_percent_of_the_mean_size": 3.3, "mean_absolute_difference_in_changes_between_members_as_percent_of_their_mean_size": null}, "DD-PBE0 against r²SCAN": {"on_each_member's_sign": {"agree": 6, "disagree": 0}, "on_each_pair's_order": {"agree": 0, "disagree": 0, "too_close_to_tell": 15}, "mean_difference": 0.0283, "mean_absolute_difference_as_percent_of_the_mean_size": 4.0, "mean_absolute_difference_in_changes_between_members_as_percent_of_their_mean_size": null}, "HISS against r²SCAN": {"on_each_member's_sign": {"agree": 6, "disagree": 0}, "on_each_pair's_order": {"agree": 0, "disagree": 0, "too_close_to_tell": 15}, "mean_difference": 0.0717, "mean_absolute_difference_as_percent_of_the_mean_size": 8.8, "mean_absolute_difference_in_changes_between_members_as_percent_of_their_mean_size": null}, "HSE06, relaxed against r²SCAN": {"on_each_member's_sign": {"agree": 6, "disagree": 0}, "on_each_pair's_order": {"agree": 0, "disagree": 0, "too_close_to_tell": 15}, "mean_difference": 0.025, "mean_absolute_difference_as_percent_of_the_mean_size": 3.7, "mean_absolute_difference_in_changes_between_members_as_percent_of_their_mean_size": null}}}, {"quantity": "the mean over sites of log10 of the rate per second of the lowest hop found at charge −1 (Cl moves to another place), at 400 °C", "methods_and_checks": ["Plane-wave PAW DFT in our DFT code, in periodic amorphous cells of about 72 metal atoms that a learned potential quenched and r²SCAN relaxed. r²SCAN found the structures, and the hybrids are single points there. DD-PBE0 has 1/ε∞ of exact exchange, and HISS is a double range-separated hybrid. Each site is an O that was chosen at random, apart from its cell's others. \"HSE06, relaxed\" is no single point, but has each structure converged again in HSE06. At each charge DFT relaxed starting structures about the site. Where a first round of those gave a form of the wanted sort, with an even number of electrons, a learned potential proposed more. The lowest form of that sort was taken, which needn't be the lowest in the cell. Where hops were searched, it then settled, step by step, into any lower minimum that it reaches with its charge kept, either over less than 0.2 eV or, if that minimum is no hop away, by a way no higher than its lowest hop. The film wasn't annealed about it. Only the ion Cl⁻ was searched, between the film's atoms or in the place of an O that it pushes out. The first starts lay within about 3.5 Å of the chosen O, and were followed wherever they relaxed to. A hop moves the defect by over 1.5 Å, or changes which anions are bonded to each other. It keeps its charge all the way, and in r²SCAN has a barrier back of at least 0.15 eV. Ways on which the charge leaves for a band weren't aimed at, and don't count. A move of under 2.5 Å counts only if the ion both loses a metal and gains one. Changing places with an O was hardly searched. A hop may only cross the void that it's in, and leaving that can take several times as much, so the lowest doesn't show how mobile it is. A hop's barrier is r²SCAN's highest saddle over the start, with no zero-point energy or correction for images. Where it has several, those within 0.1 eV of that one were tested too, and some lower ones, as where its prefactor is large. Its rate adds the waiting time over any of them that lengthens the wait by a quarter or more in some method. An untested one may still be the slowest. A rate is along that one way, and counts no time in any minimum but the start. A hop's end may fall further. A single hop may be undone, so these aren't the activation energies of diffusion. A hop is a site's lowest of its sort in r²SCAN, even where the defect would sooner ionise. A site has no value where none of that sort was converged, and may have none where its search suggests a lower one, so those that have one needn't be typical. Nor has it one in a method in which the hop is shallow, with a filled level at its start or a counted saddle over the conduction edge or within 0.3 eV of it. Of a site's hops that end with the same sort of bonds among anions, only the lowest counts, and none does where a lower way was left unjoined. Rates are from harmonic transition-state theory with quantum modes and no thermal expansion, times Skodje and Truhlar's tunnelling factor for a parabolic barrier. A prefactor is one saddle's rate divided by exp(−barrier/kT), so it includes the zero-point energy, which the barrier leaves out. Every method's rate has r²SCAN's prefactor, in which any other mode within 15 cm⁻¹ of zero counts as 15. Two sites that lead to one form and hop count once. The methods share their sites, so they can agree on a difference that is only the sites' scatter. At 14 sites of seven such defects in two compositions, r²SCAN's search was repeated with about twice the starts and paths. Two, of F and Cl in an O's place, found lower starts and hadn't ended. Of the others' 14 lowest barriers, eight stayed within 0.05 eV, and six fell, by 3 to 23%, so a lower hop is often missed. Converged again in cells four times as large, in r²SCAN at the lower cutoff, 13 barriers moved by 0.06 eV (root mean square; 4% of their mean), and one of them by about 20%. Another, which moves 26 atoms, didn't converge there. At the same structures, 94 r²SCAN barriers, none of them O₂'s, differed in VASP by 0.05 eV (root mean square; 4% of their mean), and the oxide ion's by 9%. Against the RPA at the same structures, 131 barriers of F, Cl, N₂ and the oxide ion differed by 8% in r²SCAN, 4% in HSE06, 5% in DD-PBE0 and 14% in HISS (root mean squares, over their mean of 1.3 eV). These defects' prefactors weren't tested, and nor was the harmonic approximation. We know of no measured barrier or rate that is surely this defect's, so these values are unchecked."], "members": [{"member": "In:Ga:Zn = 2:0:1, cooled at 30 K/ps", "note": "Over 7 of 8 sites, with a standard error of about 2.50.", "r²SCAN": 1.9, "HSE06": 2.4, "DD-PBE0": 2.4, "HISS": 2.8, "HSE06, relaxed": 2.4}, {"member": "In:Ga:Zn = 5:1:3, cooled at 10 K/ps", "note": "Over 5 of 6 sites, with a standard error of about 2.76.", "r²SCAN": 2.4, "HSE06": 1.6, "DD-PBE0": 1.5, "HISS": 0.4, "HSE06, relaxed": 1.5}, {"member": "In:Ga:Zn = 4:2:3, cooled at 10 K/ps", "note": "Over 5 of 6 sites, with a standard error of about 1.14.", "r²SCAN": 4.4, "HSE06": 4.0, "DD-PBE0": 4.0, "HISS": 3.5, "HSE06, relaxed": 4.0}, {"member": "In:Ga:Zn = 1:1:1, cooled at 10 K/ps", "note": "Over 14 of 16 sites, with a standard error of about 1.42.", "r²SCAN": 3.7, "HSE06": 3.6, "DD-PBE0": 3.6, "HISS": 3.2, "HSE06, relaxed": 3.6}, {"member": "In:Ga:Zn = 1:3:2, cooled at 10 K/ps", "note": "Over 8 of 8 sites, with a standard error of about 1.80.", "r²SCAN": 2.9, "HSE06": 2.8, "DD-PBE0": 2.7, "HISS": 2.5, "HSE06, relaxed": 2.8}, {"member": "In:Ga:Zn = 0:2:1, cooled at 10 K/ps", "note": "Over 8 of 8 sites, with a standard error of about 0.64.", "r²SCAN": 3.1, "HSE06": 3.0, "DD-PBE0": 3.0, "HISS": 2.7, "HSE06, relaxed": 3.0}], "agreement": {"margin": 3.91, "all methods": {"on_each_member's_sign": {"agree": 0, "disagree": 0, "too_close_to_tell": 6}, "on_each_pair's_order": {"agree": 0, "disagree": 0, "too_close_to_tell": 15}}, "HSE06 against r²SCAN": {"on_each_member's_sign": {"agree": 1, "disagree": 0, "too_close_to_tell": 5}, "on_each_pair's_order": {"agree": 0, "disagree": 0, "too_close_to_tell": 15}, "mean_difference": -0.167, "mean_absolute_difference_as_percent_of_the_mean_size": null, "mean_absolute_difference_in_changes_between_members_as_percent_of_their_mean_size": null}, "DD-PBE0 against r²SCAN": {"on_each_member's_sign": {"agree": 1, "disagree": 0, "too_close_to_tell": 5}, "on_each_pair's_order": {"agree": 0, "disagree": 0, "too_close_to_tell": 15}, "mean_difference": -0.2, "mean_absolute_difference_as_percent_of_the_mean_size": null, "mean_absolute_difference_in_changes_between_members_as_percent_of_their_mean_size": null}, "HISS against r²SCAN": {"on_each_member's_sign": {"agree": 0, "disagree": 0, "too_close_to_tell": 6}, "on_each_pair's_order": {"agree": 0, "disagree": 0, "too_close_to_tell": 15}, "mean_difference": -0.55, "mean_absolute_difference_as_percent_of_the_mean_size": null, "mean_absolute_difference_in_changes_between_members_as_percent_of_their_mean_size": null}, "HSE06, relaxed against r²SCAN": {"on_each_member's_sign": {"agree": 1, "disagree": 0, "too_close_to_tell": 5}, "on_each_pair's_order": {"agree": 0, "disagree": 0, "too_close_to_tell": 15}, "mean_difference": -0.183, "mean_absolute_difference_as_percent_of_the_mean_size": null, "mean_absolute_difference_in_changes_between_members_as_percent_of_their_mean_size": null}}}, {"quantity": "the mean over sites of the formation energy at charge −1, in eV", "methods_and_checks": ["Plane-wave PAW DFT in our DFT code, in periodic amorphous cells of about 72 metal atoms that a learned potential quenched and r²SCAN relaxed. r²SCAN found the structures, and the hybrids are single points there. DD-PBE0 has 1/ε∞ of exact exchange, and HISS is a double range-separated hybrid. Each site is an O that was chosen at random, apart from its cell's others. \"HSE06, relaxed\" is no single point, but has each structure converged again in HSE06. At each charge DFT relaxed starting structures about the site. Where a first round of those gave a form of the wanted sort, with an even number of electrons, a learned potential proposed more. The lowest form of that sort was taken, which needn't be the lowest in the cell. Where hops were searched, it then settled, step by step, into any lower minimum that it reaches with its charge kept, either over less than 0.2 eV or, if that minimum is no hop away, by a way no higher than its lowest hop. The film wasn't annealed about it. Only the ion Cl⁻ was searched, between the film's atoms or in the place of an O that it pushes out. The first starts lay within about 3.5 Å of the chosen O, and were followed wherever they relaxed to. A formation energy has the Fermi level at the same method's conduction edge, counts Cl from ½Cl₂ at rest, and has Kumagai and Oba's correction for a charge's images. A site that has no such form, as one that traps nothing, has no value. Two sites that lead to one form count once. The methods share their sites, so they can agree on a difference that is only the sites' scatter. At 30 sites of ten such defects in three compositions, r²SCAN's search was repeated with up to twice the starts and other random shakes. Of their 55 forms, 51 kept their energy within 0.05 eV. The other four differed by 0.3 to 0.5 eV (20 to 35% of r²SCAN's mean gap), two each way, so a search can miss a lower form. In cells four times as large, relaxed again in r²SCAN at the lower cutoff and with no new search, 55 formation energies moved by 0.13 eV, and 39 levels by 0.12 (root mean squares; both about 9% of that gap). Those of charged added O, of two holes and of two trapped electrons moved by up to 0.5. At the same structures, 16 r²SCAN levels differed in VASP by 0.04 eV, and 47 formation energies by 0.08 (root mean squares; 3 and 6% of that gap). No energy or level of this defect in an amorphous film was compared with a measurement, so those and their trends with composition are unchecked. In crystals, the enthalpies of making ZnCl₂, GaCl₃ and InCl₃ from their metals' oxides and Cl₂, with O₂ given off, were compared with measured ones, at 298 K and with r²SCAN's harmonic modes. HSE06's were 0.06 eV off for each Cl (a root mean square; 25% of these small enthalpies), within our bar of 0.2 eV, r²SCAN's 28%, DD-PBE0's 24% and HISS's 9%. HSE06's changes between metals were off by 12% of the measured changes, within our bar of 50%. None has dispersion, which would lower these open crystals, so errors may cancel there. HSE06's gap of amorphous InGaZnO₄ is 21% under measured ones, and DD-PBE0's and HISS's are 8 to 9% over."], "members": [{"member": "In:Ga:Zn = 2:0:1, cooled at 30 K/ps", "note": "Over 8 of 8 sites, with a standard error of about 0.09. Hops were searched at 8 sites, which lets a form settle lower.", "r²SCAN": -0.69, "HSE06": -0.47, "DD-PBE0": -0.78, "HISS": -1.07, "HSE06, relaxed": -0.51}, {"member": "In:Ga:Zn = 5:1:3, cooled at 10 K/ps", "note": "Over 5 of 6 sites, with a standard error of about 0.27. Hops were searched at 6 sites, which lets a form settle lower.", "r²SCAN": -0.57, "HSE06": -0.46, "DD-PBE0": -0.82, "HISS": -1.1, "HSE06, relaxed": -0.5}, {"member": "In:Ga:Zn = 4:2:3, cooled at 10 K/ps", "note": "Over 6 of 6 sites, with a standard error of about 0.21. Hops were searched at 6 sites, which lets a form settle lower.", "r²SCAN": -0.8, "HSE06": -0.7, "DD-PBE0": -1.11, "HISS": -1.31, "HSE06, relaxed": -0.73}, {"member": "In:Ga:Zn = 1:1:1, cooled at 10 K/ps", "note": "Over 15 of 16 sites, with a standard error of about 0.12. Hops were searched at 16 sites, which lets a form settle lower.", "r²SCAN": -0.85, "HSE06": -0.71, "DD-PBE0": -1.16, "HISS": -1.25, "HSE06, relaxed": -0.74}, {"member": "In:Ga:Zn = 1:3:2, cooled at 10 K/ps", "note": "Over 8 of 8 sites, with a standard error of about 0.13. Hops were searched at 8 sites, which lets a form settle lower.", "r²SCAN": -1.09, "HSE06": -0.94, "DD-PBE0": -1.48, "HISS": -1.42, "HSE06, relaxed": -0.98}, {"member": "In:Ga:Zn = 0:2:1, cooled at 10 K/ps", "note": "Over 8 of 8 sites, with a standard error of about 0.18. Hops were searched at 8 sites, which lets a form settle lower.", "r²SCAN": -1.38, "HSE06": -1.31, "DD-PBE0": -1.95, "HISS": -1.84, "HSE06, relaxed": -1.33}], "agreement": {"margin": 0.38, "all methods": {"on_each_member's_sign": {"agree": 6, "disagree": 0}, "on_each_pair's_order": {"agree": 4, "disagree": 0, "too_close_to_tell": 11}}, "HSE06 against r²SCAN": {"on_each_member's_sign": {"agree": 6, "disagree": 0}, "on_each_pair's_order": {"agree": 6, "disagree": 0, "too_close_to_tell": 9}, "mean_difference": 0.132, "mean_absolute_difference_as_percent_of_the_mean_size": 14.7, "mean_absolute_difference_in_changes_between_members_as_percent_of_their_mean_size": null}, "DD-PBE0 against r²SCAN": {"on_each_member's_sign": {"agree": 6, "disagree": 0}, "on_each_pair's_order": {"agree": 6, "disagree": 0, "too_close_to_tell": 9}, "mean_difference": -0.32, "mean_absolute_difference_as_percent_of_the_mean_size": 35.7, "mean_absolute_difference_in_changes_between_members_as_percent_of_their_mean_size": null}, "HISS against r²SCAN": {"on_each_member's_sign": {"agree": 6, "disagree": 0}, "on_each_pair's_order": {"agree": 4, "disagree": 0, "too_close_to_tell": 11}, "mean_difference": -0.435, "mean_absolute_difference_as_percent_of_the_mean_size": 48.5, "mean_absolute_difference_in_changes_between_members_as_percent_of_their_mean_size": null}, "HSE06, relaxed against r²SCAN": {"on_each_member's_sign": {"agree": 6, "disagree": 0}, "on_each_pair's_order": {"agree": 6, "disagree": 0, "too_close_to_tell": 9}, "mean_difference": 0.0983, "mean_absolute_difference_as_percent_of_the_mean_size": 11.0, "mean_absolute_difference_in_changes_between_members_as_percent_of_their_mean_size": null}}}]}